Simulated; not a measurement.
{"formula": "Mg2OSe", "space_group": "Pmmn", "property": "surface energy and band edges", "of": {"face": "(0 0 1)", "termination": "MgSe, with O at 2.07 Å beneath it as cut"}, "method": {"name": "r²SCAN on a slab, with HSE06 for the band edges that are marked so", "program": "dft", "known_error": "In our tests on ten faces, ionisation energies were on average 0.4 eV off in HSE06 and 0.8 in r²SCAN, and up to 1.1 and 1.7 too low (MgO), and seven faces' affinities 0.3 and 0.4 eV off on average, and up to 0.9 and 1.2; the surface energy is untested."}, "notes": ["The band edges are the crystal's own, and leave out the face's states in the gap.", "The cut breaks 13.4 Mg–Se (2.72 Å) bonds per nm², for the two new faces together.", "The slab is bare and stoichiometric. A learned potential (PET-OMat) chose its cut and starting positions, from which r²SCAN relaxed it, with its middle held. A reconstruction may have been missed.", "The remaining notes are on the crystal's structure and ground state.", "The gap in r²SCAN is typically 20 to 30% too narrow, by our tests."], "structure": {"origin_choice": 2, "cell": {"a": 3.684, "b": 4.047, "c": 8.092}, "sites": [["Mg", "2a", 0.25, 0.25, 0.1697], ["Mg", "2b", 0.25, 0.75, 0.4538], ["O", "2a", 0.25, 0.25, 0.4237], ["Se", "2a", 0.25, 0.25, 0.8339]], "relaxed_in": "r²SCAN", "starting_structure": "a calculated one from the Alexandria database", "slab": {"atoms": 24, "thickness_A": 24.3, "surface_cell": {"a": 3.68, "b": 4.05, "gamma": 90.0}}}, "values": {"surface_energy_J_per_m2": 0.47, "ionisation_energy_eV": 5.56, "electron_affinity_eV": 2.21, "ionisation_energy_hse06_eV": 5.84, "electron_affinity_hse06_eV": 2.27, "gap_at_face_eV": 2.84, "filled_surface_states_above_valence_top_eV": 0.1, "empty_surface_states_below_conduction_bottom_eV": 0.41, "tensile_surface_stress_averaged_over_directions_N_per_m": 2.1, "outer_atoms_move_out_from_slab_middle_A": {"Mg": -0.05, "Se": 0.14}}, "ground_state": {"method": "r²SCAN", "program": "dft", "energy_above_hull_meV_per_atom": 71, "magnetic_order": "none"}, "run_times": {"this_property": ["The learned potential PET-OMat, first guess at the structure, which DFT may not use (8 atoms): 12 s on 4 vCPUs (Intel Xeon).", "The learned potential PET-OMat, screening and relaxations of candidate slabs, 3 runs (at most 128 atoms): from 24 s (1 face) to 1.9 min (13 faces) on 16 vCPUs, summing to 2.7 min.", "r²SCAN relaxation in a fixed cell (16 atoms, 20 k-points, cell with vacuum, 4 steps): 10 s on 4 vCPUs (AMD EPYC 9R45).", "r²SCAN single point, 2 runs: 4 s (8 atoms, 90 k-points) and 24 s (16 atoms, 30 k-points, cell with vacuum) on 4 vCPUs (AMD EPYC).", "r²SCAN relaxation in a fixed cell, 5 runs (cell with vacuum): from 6 s (24 atoms, 10 k-points, 6 steps) to 26 s (40 atoms, 8 k-points, 6 steps) on 16 vCPUs, summing to 85 s.", "r²SCAN single point, 8 runs: from 7 s (8 atoms, 108 k-points) to 27 s (24 atoms, 18 k-points, cell with vacuum) on 4 vCPUs (Intel Xeon), summing to 2.3 min.", "r²SCAN single point, 2 runs (40 atoms, cell with vacuum): 15 s (15 k-points) and 22 s (18 k-points) on 16 vCPUs (Intel Xeon).", "r²SCAN single point with band energies, 3 runs (cell with vacuum): from 22 s (24 atoms, 30 k-points, bands at 39 k-points) to 56 s (40 atoms, 15 k-points, bands at 26 k-points) on 16 vCPUs (Intel Xeon), summing to 2.1 min.", "r²SCAN single point with band energies, 2 runs (8 atoms, bands at 1 k-point): 8 s (75 k-points) and 8 s (64 k-points) on 4 vCPUs (Intel Xeon).", "HSE06 single point with band energies (8 atoms, 75 k-points, bands at 3 k-points): 15 s on 16 vCPUs (Intel Xeon).", "HSE06 single point, 3 runs (cell with vacuum): from 18 s (16 atoms, 12 k-points) to 31 s (24 atoms, 6 k-points) on 16 vCPUs (Intel Xeon), summing to 78 s.", "Together these used 2.5 vCPU-hours.", "These runs were for 3 cuts of its faces together."]}}